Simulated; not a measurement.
{"formula": "LaNpO2Cl2", "space_group": "P4mm", "property": "relaxed structure and formation energy", "method": {"name": "r²SCAN", "program": "dft", "known_error": "On compounds of Pa to Cm in our tests, with or without rVV10, it missed over 50 measured formation enthalpies by 0.07 to 0.08 eV per atom and 147 volumes by 2.2% on average."}, "notes": ["A learned potential took the relaxation's first steps, and DFT finished it. No distortion of lower symmetry was looked for, except any that an order of spins or orbitals brings, so the crystal may be unstable against one.", "The values with spin–orbit coupling rest on a further run, with no atom moved and the spins started along c. All the others leave it out. With Pa to Cm we haven't tested the coupling's effect on the formation energy against measurement, and it can differ much between functionals and between programs.", "The hull is built from a list of measured and predicted phases of these elements, in the same method. Most of those were relaxed by a learned potential and then loosely by DFT, which in a few left the potential's cell as it was.", "In our tests the cohesive energies of Th to Cm missed by up to 1 eV per atom.", "A label such as Cl1 counts that element's sites, in the structure's order.", "Our list of phases has no other structure of this formula, so none was compared.", "A partly filled 5f shell has several states in r²SCAN, and a calculation can end in one that is up to 0.1 eV per atom above the lowest, with another gap and another ranking of the magnetic orders.", "The moments on neptunium are the spins alone, without the orbital moment, which opposes the spin and is usually as large or larger. The real moments on neptunium, and their order, may be quite different, or they may vanish.", "Neptunium has no stable isotope, so this crystal is radioactive.", "Its gap is called direct or indirect in the zone of the magnetic cell, which is twice as large as the crystal's primitive cell and folds its bands. r²SCAN puts the filled 5f levels of neptunium too high and the empty ones too low, so the real gap may be much wider than r²SCAN's, as it was by 1.5 to 2 eV in our tests of three dioxides.", "With spin–orbit coupling a gap in r²SCAN is usually too narrow, so it needn't be nearer the real one than the gap without.", "r²SCAN can choose the wrong magnetic order, or give one to a crystal that really has none."], "values": {"formation_energy_eV_per_atom": -3.31, "energy_above_hull_meV_per_atom": 33, "cohesive_energy_eV_per_atom": 6.07, "band_gap_eV": 1.23, "gap_is_direct": false, "least_direct_gap_eV": 1.34, "density_g_per_cm3": 6.96, "volume_Å3_per_atom": 19.04, "magnetic_order": "antiferromagnetic", "kind_of_order_is_decided_in_this_method": true, "net_moment_μB_per_formula_unit": 0.0, "formation_energy_with_spin_orbit_eV_per_atom": -3.276, "band_gap_with_spin_orbit_eV": 1.03, "dimensions_of_bonding": 3, "is_polar": true, "nearest_neighbours_Å": {"Np–O": 2.36, "La–O": 2.38, "Np–Cl": 3.13}, "neighbours": {"La": "4 O at 2.38 Å and 5 Cl at 3.17 Å [1 more Cl at 3.76 Å]", "Np": "4 O at 2.36 Å and 5 Cl (1 at 3.13 and 4 at 3.15 Å) [1 more Cl at 3.79 Å]", "O": "2 Np at 2.36 Å and 2 La at 2.38 Å", "Cl1": "4 Np at 3.15 Å and 1 La at 3.17 Å", "Cl2": "1 Np at 3.13 Å and 4 La at 3.17 Å"}, "shortest_distances_of_other_pairs_Å": {"La–Np": 3.78}, "lowest_mixture_of_other_formulas": [{"formula": "LaOCl", "space_group": "P4/nmm", "share_of_atoms": 0.5, "formation_energy_eV_per_atom": -3.51, "structure_is_from": "the Materials Project"}, {"formula": "NpOCl", "space_group": "P4/nmm", "share_of_atoms": 0.5, "formation_energy_eV_per_atom": -3.176, "structure_is_by_analogy": true}], "energy_above_that_mixture_meV_per_atom": 33}, "structure": {"cell": {"a": 4.063, "c": 6.92}, "sites": [["La", "1a", 0, 0, 0], ["Np", "1b", 0.5, 0.5, 0.3542], ["O", "2c", 0.5, 0, 0.1798], ["Cl", "1a", 0, 0, 0.5426], ["Cl", "1b", 0.5, 0.5, 0.8063]], "relaxed_in": "r²SCAN", "before_relaxation": {"source": "a calculated one from the Open Quantum Materials Database", "space_group": "P4mm", "cell": {"a": 4.097, "c": 6.856}, "sites": [["La", "1a", 0, 0, 0], ["Np", "1b", 0.5, 0.5, 0.353], ["O", "2c", 0.5, 0, 0.1767], ["Cl", "1a", 0, 0, 0.5448], ["Cl", "1b", 0.5, 0.5, 0.8026]]}}, "notes_on_the_results": {"notes": ["Through its 4 O and 5 Cl, La shares faces with 4 La, edges with 8 Np, and corners with 4 La. Through its 4 O and 5 Cl, Np shares faces with 4 Np, edges with 8 La, and corners with 4 Np.", "The formation energy is relative to double hcp La, α-Np, O₂ molecules and Cl₂ molecules.", "A run with spin–orbit coupling can settle in several states, so it was started both afresh and from the saved density of a run without the coupling. The start from the density gives the values with the coupling, since it ended 74 meV per Np atom below the fresh start, which had a gap of 0.53 eV. These starts can't rule out a still lower state. Each run that read the density was on the DFT code, and its time includes a repeat of the run that saved it."]}, "run_times": {"relaxation_and_ground_state": ["The learned potential PET-OMat, first guess at the structure, which DFT may not use (6 atoms): 9 s on 4 vCPUs (AMD EPYC).", "r²SCAN single point, 17 runs (spin-polarised): from 11 s (6 atoms, 150 k-points, light settings) to 5.1 min (12 atoms, 168 k-points) on 4 vCPUs, summing to 19 min.", "r²SCAN relaxation, 4 runs (spin-polarised): from 62 s (12 atoms, 54 k-points, 7 steps) to 88 s (12 atoms, 90 k-points, 4 steps) on 16 vCPUs, summing to 4.9 min.", "r²SCAN relaxation (6 atoms, 150 k-points, spin-polarised, 9 steps): 5.5 min on 4 vCPUs (Intel Xeon).", "r²SCAN single point with band energies, 2 runs (12 atoms, 168 k-points, spin-polarised): 21 s (bands at 10 k-points) and 41 s (bands at 91 k-points) on 16 vCPUs (Intel Xeon).", "r²SCAN single point with band energies (12 atoms, 45 k-points, bands at 13 k-points, spin-polarised): 51 s on 4 vCPUs (Intel Xeon).", "r²SCAN+SOC single point with band energies, 2 runs (12 atoms, 45 k-points): 71 s (bands at 13 k-points) and 5.3 min (with a search for the band edges over many further k-points) on 16 vCPUs (Intel Xeon).", "r²SCAN+SOC single point with band energies, 2 runs (12 atoms, 45 k-points): 5.1 min (bands at 13 k-points) and 12 min (with a search for the band edges over many further k-points) on 4 vCPUs (Intel Xeon).", "Together these used 6.2 vCPU-hours."]}}